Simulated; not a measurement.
{"formula": "TlMnCl3", "space_group": "Pm-3m", "property": "the elastic constants, and the bulk, shear and Young's moduli", "method": {"name": "small strains, starting from the crystal as relaxed in r²SCAN", "program": "VASP 6.6.1", "run_in": "r²SCAN", "as_run": ["VASP strained the relaxed crystal, in r²SCAN."], "in_general": "The cell is strained slightly along each independent direction, its atoms are relaxed, and the elastic constants are read from the stresses, in the ground state's own method and magnetic order. The moduli are Hill's means for a dense polycrystal at 0 K. They say how a perfect crystal gives at first, and nothing of when it yields or breaks. Our DFT code, VASP or ABINIT gives the forces and stresses, and our own scripts fit the constants to them. Outside our DFT code they also relax the atoms, and they correct VASP's stress for its cutoff."}, "notes": ["VASP strained the relaxed crystal, in r²SCAN."], "structure": {"cell": {"a": 5.003}, "sites": [["Tl", "1a", 0, 0, 0], ["Mn", "1b", 0.5, 0.5, 0.5], ["Cl", "3c", 0, 0.5, 0.5]], "relaxed_in": "r²SCAN", "starting_structure": "a calculated one from the Materials Project"}, "values": {"bulk_modulus_in_GPa": 39, "shear_modulus_in_GPa": 19, "Young's_modulus_in_GPa": 50}, "notes_on_the_results": {"notes": ["Elastic constants in GPa (atoms relaxed under strains of about 1%): C₁₁ = 67.7, C₁₂ = 25.2, C₄₄ = 18.2.", "A polycrystal, by Hill's mean: bulk modulus 39.4 GPa, shear modulus 19.3 GPa, Young's modulus 49.9 GPa, Poisson's ratio 0.29."]}, "run_times": {"this_calculation": ["The learned potential PET-OMat, finite-difference Hessian to precondition DFT's relaxation, 3 runs (10 atoms): 1 s each on 4 vCPUs (AMD EPYC), summing to 3 s.", "VASP, r²SCAN relaxation in a fixed cell for the elastic constants, 3 runs (10 atoms, 4×4×4 k-mesh, spin-polarised, 1 step): 2.6 to 5.5 min each on 16 vCPUs (AMD EPYC), summing to 13 min.", "Together these used 3.4 vCPU-hours."]}}